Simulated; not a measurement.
{"formula": "C16H14Cl2Cu2N2O2", "space_group": "P2_1/c", "property": "refractive index and optical absorption", "method": {"name": "r²SCAN+rVV10 by independent particles, moved to HSE06's gap, without excitons, local fields, phonons or spin–orbit coupling", "program": "dft", "known_error": "In our tests on 54 crystals with direct gaps over 1.2 eV, it missed the refractive index measured below the gap by 3% on average, while Abbe numbers were about a quarter too high, and absorption near the edge was often only half the measured."}, "notes": ["Local fields would lower the index and the absorption most for light polarised perpendicular to its layers. In our tests on four layered semiconductors, that index less the one within the layers was 0.2 to 0.6 too high, so a large birefringence may be half the real one, and a small one many times too small or of the wrong sign.", "The onsets share the error of HSE06's gap. In our tests on 80 compounds of Cu or Ag, HSE06 missed the measured gap by 0.35 eV on average, and was usually too narrow.", "Coordinates of k are in the reciprocal axes of the conventional cell.", "The remaining notes are on the crystal's structure and ground state.", "r²SCAN binds monovalent Cu in halides too weakly against divalent Cu and the metal, by 0.3 to 0.5 eV for each Cu atom in our tests against measurement. So it makes the real CuCl, CuBr and CuI unstable, and halides with less Cu too stable.", "r²SCAN+rVV10 puts Cu's and Ag's filled d levels too high, so such a compound's gap is typically 0.6 to 1.1 eV too narrow, and can close."], "structure": {"cell": {"a": 10.234, "b": 6.032, "c": 13.545, "beta": 109.15}, "sites": [["N", "4e", 0.232, 0.052, 0.2221], ["H", "4e", 0.0046, 0.09, 0.5679], ["H", "4e", 0.057, 0.2582, 0.8481], ["H", "4e", 0.1529, 0.5897, 0.446], ["H", "4e", 0.1938, 0.7664, 0.7601], ["H", "4e", 0.2534, 0.128, 0.6754], ["H", "4e", 0.3652, 0.1611, 0.92], ["H", "4e", 0.389, 0.6975, 0.5723], ["Cu", "4e", 0.4274, 0.048, 0.3101], ["C", "4e", 0.0079, 0.6141, 0.6567], ["C", "4e", 0.0427, 0.2426, 0.6089], ["C", "4e", 0.045, 0.5785, 0.3979], ["C", "4e", 0.1468, 0.6203, 0.7162], ["C", "4e", 0.1806, 0.2379, 0.169], ["C", "4e", 0.3545, 0.0182, 0.4925], ["C", "4e", 0.4206, 0.1841, 0.4444], ["C", "4e", 0.4419, 0.6639, 0.0508], ["O", "4e", 0.2308, 0.0296, 0.4829], ["Cl", "4e", 0.4665, 0.6514, 0.3089]], "relaxed_in": "r²SCAN+rVV10", "starting_structure": "a measured one from the Crystallography Open Database"}, "values": {"refractive_index_at_long_wavelengths": 1.87, "electronic_permittivity": 3.51, "refractive_index_at_589_nm": 1.97, "refractive_index_at_589_nm_by_polarisation": {"along b": 1.84, "at 27° from c": 1.96, "at 46° from a": 2.09}, "birefringence_at_long_wavelengths": 0.194, "birefringence_at_589_nm": 0.254, "abbe_number": 8.2, "onset_of_direct_absorption_at_1_per_μm_eV": 2.8, "onset_above_band_gap_eV": 0.0, "onset_of_direct_absorption_at_10_per_μm_eV": 2.97, "direct_absorption_at_589_nm_per_μm": 0, "efficiency_of_an_ideal_solar_cell_0.5_μm_thick_by_direct_absorption_percent": 7.1}, "ground_state": {"method": "r²SCAN+rVV10", "program": "dft", "energy_above_hull_meV_per_atom": 248, "magnetic_order": "none"}, "notes_on_the_results": {"notes": ["Every transition is moved up by 1.19 eV, which makes the least direct gap 2.80 eV, as in HSE06. That is also its band gap.", "The transition across r²SCAN+rVV10's least direct gap, at a point near k = (0.5, 0.25, 0), is weak: its Kane energy 2|p|²/m is 0.02 eV, as a mean over polarisations. The first transition at that point whose mean Kane energy is 1 eV or more lies 2.65 eV higher.", "Some polarisation reaches 1 per μm at 2.80 eV, and at 3.16 eV all of them do, a spread of 0.36 eV. The first polarisation lies along b and the last along b, 0° apart.", "Up to 10 eV, the mean ε₂, smoothed by 0.1 eV, has 6 peaks, of which the lowest in energy and the most prominent are 1.6 at 3.5 eV, 1.5 at 4.3 eV, 4.1 at 6.4 eV and 2.4 at 7.9 eV.", "Sunlight (AM1.5G) offers 3.1 mA/cm² above the band gap of 2.80 eV, of which a film 500 nm thick on a mirror, with no reflection at its front, absorbs 3.1. With only the radiative loss of a perfect absorber with that gap, a film's efficiency would be 7.1%.", "The remaining notes are on the crystal's structure and ground state.", "Its volume ends 5% smaller than in the measured structure from which it began. The calculation leaves out thermal and zero-point expansion."]}, "run_times": {"this_property": ["HSE06 single point with band energies (76 atoms, 12 k-points, bands at 8 k-points): 57 s on 32 vCPUs (AMD EPYC).", "r²SCAN+rVV10 single point with independent-particle optics (76 atoms, 24 k-points, 12-point k-mesh for the optics, 340 bands, k·p interpolation between the k-points): 57 s on 16 vCPUs (AMD EPYC).", "r²SCAN+rVV10 single point with independent-particle optics (76 atoms, 24 k-points, 1 k-point for the optics, 99 empty bands): 44 s on 16 vCPUs (AMD EPYC).", "Together these used 57 vCPU-minutes."]}}